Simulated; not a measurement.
{"formula": "V5Ru4Rh", "space_group": "P4/mmm", "property": "Bader charges", "method": {"name": "r²SCAN, with Bader's analysis of the density", "program": "our DFT code", "known_error": "In our tests on over 100 crystals, our DFT code's and VASP's mean charges of an element differed by 0.01 e in the median, and by about 0.3 e at most, in perchlorates, where our DFT code's match a calculation with all the electrons."}, "notes": ["A Bader charge is not an oxidation state: in a salt it's usually smaller, and in an alloy it also counts how the atoms share the space.", "Our own script averages the atoms' charges, and gives any maximum of the density on a bond between two like atoms of a non-metal or metalloid to those atoms.", "Electrons between the atoms, as in an electride, count as an atom's unless the density has a maximum there.", "The remaining notes are on the crystal's structure and ground state.", "r²SCAN can give a metal moments that are too large, or that the real one lacks, and can choose the wrong order."], "structure": {"cell": {"a": 3.006, "c": 14.991}, "sites": [["V", "1a", 0, 0, 0], ["V", "2g", 0, 0, 0.1986], ["V", "2g", 0, 0, 0.3971], ["Ru", "2h", 0.5, 0.5, 0.1001], ["Ru", "2h", 0.5, 0.5, 0.2987], ["Rh", "1d", 0.5, 0.5, 0.5]], "relaxed_in": "r²SCAN", "starting_structure": "a calculated one from the Alexandria database"}, "values": {"mean_charges_e": {"V": 1.12, "Ru": -1.12, "Rh": -1.14}, "mean_basin_volumes_Å3": {"V": 9.4, "Ru": 17.7, "Rh": 17.9}}, "ground_state": {"method": "r²SCAN", "program": "our DFT code", "energy_above_hull_meV_per_atom": 45, "magnetic_order": "ferromagnetic"}, "run_times": {"this_property": ["Our DFT code, r²SCAN single point with Bader charges (10 atoms, 676 k-points, spin-polarised): 30 s on 16 vCPUs (AMD EPYC)."]}}